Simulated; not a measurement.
{"formula": "K2NiVS4", "space_group": "Fddd", "property": "magnetic ground state among collinear orders", "method": {"name": "r²SCAN+rVV10", "program": "dft", "known_error": "On insulators without a U in our tests, it told rightly whether a magnet has a net moment or is an antiferromagnet in 124 of 135, missed measured ordered moments by 0.4 μB on average, and gave an order to 9 of 22 that really have none. Its competing phases and elements may have used any of our builds. Put on one zero, their energies agreed within 0.13 meV per atom in nine of ten, but about one magnetic run in fifty ended in another state."}, "notes": ["The moments are spins alone, and a site's is that within a sphere whose radius is about 0.4 of its atom's shortest bond.", "r²SCAN's large moments can open a gap in a chalcogenide or pnictide of Fe, Co or Ni that is really a metal, as FeSe is, though a real gap may also be over twice as wide."], "caution": "Some of these results are doubtful; see the notes after them.", "values": {"magnetic_order": "antiferromagnetic", "kind_of_order_is_decided_in_this_method": true, "net_moment_μB_per_formula_unit": 0.0, "site_moments_μB": {"Ni": [0.75, -0.75], "V": [0.14, -0.14], "S": [0.05, -0.05]}, "list_of_orders": [{"order": "the ground state's order (spins opposed in none of the Ni–Ni pairs at 5.32 Å, all at 6.56 Å and none at 6.94 Å)", "energy_meV_per_magnetic_atom": -15.6}, {"order": "spins opposed in all of the Ni–Ni pairs at 5.32 Å, 1/4 at 6.56 Å and half at 6.94 Å", "energy_meV_per_magnetic_atom": -11.5}, {"order": "spins opposed in none of the Ni–Ni pairs at 5.32 Å, half at 6.56 Å and none at 6.94 Å", "energy_meV_per_magnetic_atom": -8.1}, {"order": "spins opposed in all of the Ni–Ni pairs at 5.32 Å, 3/4 at 6.56 Å and half at 6.94 Å", "energy_meV_per_magnetic_atom": -6.5}, {"order": "parallel spins", "energy_meV_per_magnetic_atom": 0}]}, "structure": {"origin_choice": 2, "cell": {"a": 5.319, "b": 12.81, "c": 22.253}, "sites": [["K", "16g", 0.125, 0.125, 0.3024], ["Ni", "8a", 0.125, 0.125, 0.125], ["V", "8b", 0.125, 0.125, 0.625], ["S", "32h", 0.1181, 0.2754, 0.8213]], "relaxed_in": "r²SCAN+rVV10", "starting_structure": "a calculated one from the Alexandria database"}, "ground_state": {"method": "r²SCAN+rVV10", "program": "dft", "energy_above_hull_meV_per_atom": 0}, "notes_on_the_results": {"notes": ["By their coarse meshes of k-points, the list's energies can be several meV off.", "Spins are parallel out to 5.32 Å, and opposed in all of the Ni–Ni pairs at 6.56 Å and in none at 6.94 Å. The spins form alternating (001) layers, 5.6 Å apart.", "This is the lowest state found from seven collinear starts. The list's distances and energies, per Ni, are from rougher runs with fewer k-points, on the structure relaxed from parallel spins. With the full k-points, and relaxed only where that promised a gain, this state lies 15.7 meV per Ni below parallel spins. Relaxing this order promised next to no gain, so its structure is the one to which the parallel start relaxed. The list leaves out further states, from −6.0 up."]}}